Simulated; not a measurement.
{"formula": "CsAgCo2Br6", "space_group": "C2/c", "property": "altermagnetism and spin splitting", "method": {"name": "r²SCAN+U+rVV10 (U = 2.3 eV on Co)", "program": "dft", "known_error": "Its classing of a given order agreed with a second analysis for all 137 antiferromagnets in our tests, so it is as sure as the calculated order and structure."}, "notes": ["These values belong to the calculated collinear order, which may well not be the real one, and another order would have others.", "The remaining notes are on the crystal's structure and ground state.", "In our tests on five chlorides and bromides, the gap in r²SCAN with a U was up to 1.5 eV too narrow.", "r²SCAN+U+rVV10 can choose the wrong magnetic order, or give one to a crystal that really has none."], "structure": {"cell": {"a": 13.909, "b": 12.692, "c": 7.428, "beta": 107.18}, "sites": [["Cs", "4e", 0, 0.199, 0.25], ["Ag", "4e", 0, 0.6106, 0.25], ["Co", "8f", 0.2141, 0.0901, 0.7741], ["Br", "8f", 0.1084, 0.4309, 0.1315], ["Br", "8f", 0.1336, 0.0287, 0.008], ["Br", "8f", 0.1636, 0.2691, 0.7019]], "relaxed_in": "r²SCAN+U+rVV10 (U = 2.3 eV on Co)", "starting_structure": "a calculated one from the Alexandria database"}, "values": {"is_altermagnet": false, "largest_spin_moment_within_a_sphere_μB": 2.58, "best_other_order_less_best_altermagnet_meV_per_magnetic_atom": -0.7}, "ground_state": {"method": "r²SCAN+U+rVV10", "program": "dft", "energy_above_hull_meV_per_atom": 55, "magnetic_order": "antiferromagnetic"}, "notes_on_the_results": {"notes": ["In the calculated order, spins are opposed in all of the Co–Co pairs at 4.36 Å and in all at 5.17 Å. The real crystal's pattern can be another.", "It isn't an altermagnet, since an inversion takes one spin's atoms to the other's, which makes the two spins' bands the same at every k-point. Of the orders that were searched, the best altermagnet lies 0.7 meV per Co higher. That compares the best order of each sort on the structure and k-points of the search's rougher runs, and so leaves out what each gains by relaxing."]}}